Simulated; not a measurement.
{"formula": "CaMn2Sb2", "space_group": "P-3m1", "property": "altermagnetism and spin splitting", "method": {"name": "r²SCAN+rVV10", "program": "dft", "known_error": "Its classing of a given order agreed with a second analysis for all 137 antiferromagnets in our tests, so it is as sure as the calculated order and structure."}, "notes": ["In the calculated order, spins are opposed in all of the Mn–Mn pairs at 3.14 Å and in none at 4.50 Å. The real crystal's pattern can be another.", "The values leave out spin–orbit coupling.", "The remaining notes are on the crystal's structure and ground state.", "A non-collinear magnetic order, of which none was calculated, may be lower.", "Without a U, the gap in r²SCAN+rVV10 of a compound with moments on an open d shell can be several times too narrow.", "With spin–orbit coupling a gap in r²SCAN+rVV10 is usually too narrow, so it needn't be nearer the real one than the gap without.", "r²SCAN+rVV10 can choose the wrong magnetic order, or give one to a crystal that really has none."], "values": {"is_altermagnet": false, "largest_spin_moment_within_a_sphere_μB": 4.22}, "measured": ["Measured: ordered moment 3.4 μB (for Mn, neutron diffraction).", "Measured: ordered moment 2.8 μB (trigonal CaAl2Si2-type, for Mn, neutron diffraction).", "Measured: ordered moment 3.46 μB (for Mn, neutron diffraction)."], "structure": {"cell": {"a": 4.499, "c": 7.406}, "sites": [["Ca", "1a", 0, 0, 0], ["Mn", "2d", "1/3", "2/3", 0.3807], ["Sb", "2d", "1/3", "2/3", 0.7467]], "relaxed_in": "r²SCAN+rVV10", "starting_structure": "a calculated one from the Materials Project"}, "ground_state": {"method": "r²SCAN+rVV10", "program": "dft", "energy_above_hull_meV_per_atom": 0, "magnetic_order": "antiferromagnetic"}, "notes_on_the_results": {"notes": ["It isn't an altermagnet, since an inversion takes one spin's atoms to the other's, which makes the two spins' bands the same at every k-point. None of the orders that were searched is one."]}}